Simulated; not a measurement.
{"formula": "ErFe2Si2", "space_group": "I4/mmm", "property": "surface energy and work function", "of": {"face": "(1 0 1)", "terminations": ["Er, with Fe at 0.90 Å beneath it as cut", "Fe, with Si at 0.49 Å beneath it as cut"]}, "method": {"name": "r²SCAN on a slab", "program": "our DFT code", "known_error": "In our r²SCAN tests on four faces of Fe and Ni, work functions were 0.25 to 1.0 eV too low, and Fe's mean surface energy matched measurement; other magnets' are untested."}, "notes": ["The slab was started in the crystal's magnetic order, and no other was tried at the face.", "The surface stress is rough: in our test on one face of a metal, it went from 0.8 to 1.9 N/m with the mesh and the thickness.", "The moments are sizes, for each element's outermost atoms, however deep those lie. Each is within a sphere whose radius is about 0.4 of its atom's shortest bond, so a change in that bond at the face changes the value by that alone.", "The cut breaks 18.8 Er–Fe (3.23 Å), 18.8 Er–Si (2.95 Å), 9.4 Fe–Fe (2.71 Å) and 9.4 Fe–Si (2.39 Å) bonds per nm², for the two new faces together.", "The slab's two sides differ, so its energy and stress are their means, and any pair of numbers is in the order of the terminations.", "The slab is bare and stoichiometric. A learned potential (PET-OMat) chose its cut and starting positions, from which r²SCAN relaxed it, with its middle held. A reconstruction may have been missed, and no other thickness was tried.", "The remaining notes are on the crystal's structure and ground state.", "Er is calculated as trivalent, with its 4f electrons held in the core, so their moment and levels are left out. Its PAW file is pslibrary's, regenerated with an added f projector that was set by agreement with VASP.", "r²SCAN can give a metal moments that are too large, or that the real one lacks, and can choose the wrong order."], "values": {"mean_surface_energy_J_per_m2": 2.03, "work_function_eV": [2.62, 4.44], "mean_tensile_surface_stress_averaged_over_directions_N_per_m": -0.2, "outer_atoms_move_out_from_slab_middle_A": [{"Er": -0.22}, {"Fe": -0.38}], "moment_within_spheres_of_topmost_atoms_μB": [{"Fe": 2.55}, {"Fe": 2.51}], "their_moment_within_spheres_in_the_crystal_μB": [{"Fe": 2.57}, {"Fe": 2.57}]}, "structure": {"cell": {"a": 3.83, "c": 10.421}, "sites": [["Er", "2a", 0, 0, 0], ["Fe", "4d", 0, 0.5, 0.25], ["Si", "4e", 0, 0, 0.3867]], "relaxed_in": "r²SCAN", "starting_structure": "a calculated one from the Materials Project", "slab": {"atoms": 15, "thickness_A": 10.8, "surface_cell": {"a": 3.83, "b": 5.87, "gamma": 109.0}}}, "ground_state": {"method": "r²SCAN", "program": "our DFT code", "energy_above_hull_meV_per_atom": 0, "magnetic_order_without_4f_moments": "ferromagnetic"}, "notes_on_the_results": {"notes": ["Another cut of this face gives 2.04 J/m²."]}, "run_times": {"this_property": ["The learned potential PET-OMat, first guess at the structure, which DFT may not use (5 atoms): 10 s on 4 vCPUs (AMD EPYC).", "The learned potential PET-OMat, screening and relaxations of candidate slabs, 3 runs (at most 96 atoms): from 39 s (1 face) to 1.8 min (12 faces) on 16 vCPUs (AMD EPYC), summing to 3.6 min.", "Our DFT code, r²SCAN relaxation in a fixed cell, 5 runs (spin-polarised, cell with vacuum): from 35 s (15 atoms, 100 k-points, 5 steps) to 3.3 min (30 atoms, 40 k-points, 6 steps) on 16 vCPUs (AMD EPYC), summing to 8.2 min.", "Our DFT code, r²SCAN single point, 9 runs (spin-polarised): from 32 s (10 atoms, 1,425 k-points) to 2.7 min (15 atoms, 225 k-points, cell with vacuum) on 16 vCPUs (AMD EPYC), summing to 12 min.", "Our DFT code, r²SCAN single point (5 atoms, 2,730 k-points, spin-polarised): 2.3 min on 4 vCPUs (AMD EPYC).", "Together these used 6.4 vCPU-hours.", "These runs were for 5 cuts of its faces together."]}}